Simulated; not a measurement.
{"formula": "Zr3Pt4Si4", "space_group": "Immm", "property": "Bader charges", "method": {"name": "r²SCAN, with Bader's analysis of the density", "program": "our DFT code", "known_error": "In our tests on over 100 crystals, our DFT code's and VASP's mean charges of an element differed by 0.01 e in the median, and by about 0.3 e at most, in perchlorates, where our DFT code's match a calculation with all the electrons."}, "notes": ["Sites are numbered by element in the order of the structure's list, and are given only where an element's atoms differ by 0.05 e or more.", "A Bader charge is not an oxidation state: in a salt it's usually smaller, and in an alloy it also counts how the atoms share the space.", "Our own script averages the atoms' charges, and gives any maximum of the density on a bond between two like atoms of a non-metal or metalloid to those atoms.", "Electrons between the atoms, as in an electride, count as an atom's unless the density has a maximum there.", "The values leave out spin–orbit coupling."], "structure": {"cell": {"a": 4.026, "b": 6.802, "c": 13.052}, "sites": [["Zr", "2a", 0, 0, 0], ["Zr", "4j", 0.5, 0, 0.3796], ["Pt", "8l", 0, 0.2942, 0.3273], ["Si", "4h", 0, 0.1852, 0.5], ["Si", "4i", 0, 0, 0.2134]], "relaxed_in": "r²SCAN", "starting_structure": "a calculated one from the Alexandria database"}, "values": {"mean_charges_e": {"Zr": 1.65, "Pt": -1.47, "Si": 0.23}, "charges_of_unlike_sites_e": {"Zr1": 1.56, "Zr2": 1.7, "Si1": -0.24, "Si2": 0.71}, "mean_basin_volumes_Å3": {"Zr": 13.8, "Pt": 20.8, "Si": 13.5}}, "ground_state": {"method": "r²SCAN", "program": "our DFT code", "energy_above_hull_meV_per_atom": 40, "magnetic_order": "none"}, "run_times": {"this_property": ["Our DFT code, r²SCAN single point with Bader charges (11 atoms, 480 k-points): 45 s on 4 vCPUs (AMD EPYC)."]}}